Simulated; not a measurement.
{"formula": "MgCuGe", "space_group": "P4/nmm", "property": "plasma frequency and Fermi velocity", "method": {"name": "r²SCAN", "program": "The DFT code and BoltzTraP2 26.3.1", "known_error": "In our tests on 28 metals, its plasma frequencies missed the measured ones by 13% in the median and were mostly too high, most of all in the magnets Fe and FeSn, at 1.7 and 2.6 times the measured."}, "notes": ["BoltzTraP2 interpolated the bands from 196 irreducible k-points. The sums over the Fermi surface are at 300 K, without spin–orbit coupling. The plasma frequency is Drude's, unscreened. All electrons are taken to have one mean free path λ, which isn't calculated. Correlations that make electrons heavier are left out."], "values": {"plasma_frequency_eV": 5.98, "rms_fermi_velocity_1e5_m_per_s": 8.85, "resistivity_times_mean_free_path_1e-16_ohm_m2": 12.6, "lowest_plasma_frequency_eV": 4.77, "highest_plasma_frequency_eV": 6.5, "resistivity_times_mean_free_path_along_best_axis_1e-16_ohm_m2": 10.8, "resistivity_times_mean_free_path_along_worst_axis_1e-16_ohm_m2": 18.8}, "structure": {"origin_choice": 2, "cell": {"a": 3.957, "c": 6.266}, "sites": [["Mg", "2c", 0.25, 0.25, 0.3223], ["Cu", "2a", 0.75, 0.25, 0], ["Ge", "2c", 0.25, 0.25, 0.7578]], "relaxed_in": "r²SCAN", "starting_structure": "a calculated one from the Alexandria database"}, "ground_state": {"method": "r²SCAN", "program": "dft", "energy_above_hull_meV_per_atom": 7, "magnetic_order": "none"}, "notes_on_the_results": {"notes": ["The plasma frequency is 6.50 eV in the ab plane and 4.77 along c, with a root mean square of 5.98. On their own k-mesh, these sums have 0.29 states per eV and atom at the Fermi level.", "The resistivity times λ is 10.8 × 10⁻¹⁶ Ω m² in the ab plane and 18.8 along c, with a harmonic mean of 12.6."]}, "run_times": {"this_property": ["r²SCAN single point with band energies, 3 runs (6 atoms, 490 k-points): from 12 s (bands at 84 k-points) to 19 s (bands at 320 k-points) on 4 vCPUs (AMD EPYC), summing to 45 s.", "BoltzTraP2, band interpolation and Boltzmann transport, 2 runs (6 atoms, 4 bands): 13 s (196 irreducible k-points) and 14 s (84 irreducible k-points) on 4 vCPUs (AMD EPYC).", "Together these used 4.8 vCPU-minutes."]}}